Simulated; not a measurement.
{"formula": "MgHgP2O7", "space_group": "P-1", "property": "refractive index and optical absorption", "method": {"name": "r²SCAN by independent particles, moved to HSE06's gap, without excitons, local fields, phonons or spin–orbit coupling", "program": "dft", "known_error": "In our tests on 54 crystals with direct gaps over 1.2 eV, it missed the refractive index measured below the gap by 3% on average, while Abbe numbers were about a quarter too high, and absorption near the edge was often only half the measured."}, "notes": ["If p, d or f levels of Hg form a band edge, spin–orbit coupling mixes them, which can brighten a weak or forbidden transition, though not one that parity forbids, and can shrink the spread between polarisations.", "The onsets share the error of HSE06's gap. In our tests on 150 semiconductors to which it gave 1 to 4 eV, HSE06 missed the measured gap by 0.3 eV on average, and was up to about 1 eV too narrow in ionic ones.", "Coordinates of k are in the reciprocal axes of the conventional cell.", "The remaining notes are on the crystal's structure and ground state.", "The gap in r²SCAN is typically 20 to 30% too narrow, by our tests."], "values": {"refractive_index_at_long_wavelengths": 1.75, "electronic_permittivity": 3.06, "refractive_index_at_589_nm": 1.77, "refractive_index_at_589_nm_by_polarisation": {"at 37° from c": 1.73, "at 27° from a": 1.79, "at 17° from b": 1.8}, "birefringence_at_long_wavelengths": 0.068, "birefringence_at_589_nm": 0.075, "abbe_number": 46, "onset_of_direct_absorption_at_1_per_μm_eV": 4.63, "onset_above_band_gap_eV": 0.72, "onset_of_direct_absorption_at_10_per_μm_eV": 5.5, "direct_absorption_at_589_nm_per_μm": 0, "efficiency_of_an_ideal_solar_cell_0.5_μm_thick_by_direct_absorption_percent": 0.0}, "structure": {"cell": {"a": 5.483, "b": 6.582, "c": 7.457, "alpha": 79.63, "beta": 84.19, "gamma": 73.57}, "sites": [["Mg", "2i", 0.1634, 0.349, 0.3594], ["Hg", "2i", 0.2264, 0.8589, 0.8222], ["P", "2i", 0.2934, 0.3262, 0.9156], ["P", "2i", 0.2949, 0.8031, 0.3811], ["O", "2i", 0.118, 0.6565, 0.4221], ["O", "2i", 0.1497, 0.5387, 0.8088], ["O", "2i", 0.1467, 0.1595, 0.9259], ["O", "2i", 0.1503, 0.0396, 0.3428], ["O", "2i", 0.3646, 0.3456, 0.1033], ["O", "2i", 0.436, 0.7544, 0.187], ["O", "2i", 0.4925, 0.7609, 0.521]], "relaxed_in": "r²SCAN", "starting_structure": "a guess, made by putting other elements into another crystal's structure, and relaxing or resizing it with learned potentials"}, "ground_state": {"method": "r²SCAN", "program": "dft", "energy_above_hull_meV_per_atom": 0, "magnetic_order": "none"}, "notes_on_the_results": {"notes": ["Every transition is moved up by 1.21 eV, which makes the least direct gap 4.24 eV, as in HSE06. The band gap in HSE06 is 3.91 eV, and without phonons nothing is absorbed between the two.", "The transition across r²SCAN's least direct gap, at a point near k = (0.02, −0.06, 0.01), is weak: its Kane energy 2|p|²/m is 0.04 eV, as a mean over polarisations. No transition at that point up to 3.0 eV higher has a mean Kane energy of 1 eV.", "Direct absorption that is under 1 per μm, but can still matter in a thick piece, begins at the least direct gap of 4.24 eV.", "Some polarisation reaches 1 per μm at 4.36 eV, and at 4.92 eV all of them do, a spread of 0.56 eV. The first polarisation lies at 30° from b and the last at 31° from a, 89° apart.", "Up to 11 eV, the mean ε₂, smoothed by 0.1 eV, has a peak of 1.8 at 6.5 eV."]}, "run_times": {"this_property": ["HSE06 single point with band energies (22 atoms, 48 k-points, bands at 5 k-points): 24 s on 16 vCPUs (AMD EPYC).", "r²SCAN single point with independent-particle optics (22 atoms, 75 k-points, 141 bands, k·p interpolation between the k-points): 35 s on 16 vCPUs (Intel Xeon).", "r²SCAN single point with independent-particle optics (22 atoms, 75 k-points, 1 k-point for the optics, 33 empty bands): 17 s on 16 vCPUs (Intel Xeon).", "Together these used 20 vCPU-minutes."]}}